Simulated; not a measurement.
{"formula": "K4CuSi2O7", "space_group": "P-1", "property": "relaxed structure and formation energy", "method": {"name": "r²SCAN", "program": "dft", "known_error": "On oxides and halides in our tests, it missed measured formation enthalpies by 0.07 eV per atom and volumes by 1% on average. Its competing phases and elements may have used any of our builds. Put on one zero, their energies agreed within 0.13 meV per atom in nine of ten, but about one magnetic run in fifty ended in another state."}, "notes": ["A learned potential took the relaxation's first steps, and DFT finished it. No distortion of lower symmetry was looked for, except any that an order of spins or orbitals brings, so the crystal may be unstable against one.", "The hull is built from a list of measured and predicted phases of these elements, in the same method. Most of those were relaxed by a learned potential and then loosely by DFT, which in a few left the potential's cell as it was.", "In our tests the cohesive energies of 22 transition metals missed by 0.4 eV per atom on average, and a compound carries its elements' errors in proportion.", "A label such as K1 counts that element's sites, in the structure's order.", "The formation energy is relative to bcc K, fcc Cu, diamond Si and O₂ molecules.", "Our list of phases has no other structure of this formula, so none was compared.", "Its gap is called direct or indirect in the zone of the magnetic cell, which is twice as large as the crystal's primitive cell and folds its bands.", "r²SCAN can choose the wrong magnetic order, or give one to a crystal that really has none."], "caution": "Some of these results are doubtful; see the notes after them.", "values": {"formation_energy_eV_per_atom": -2.272, "energy_above_hull_meV_per_atom": 13, "cohesive_energy_eV_per_atom": 4.88, "band_gap_eV": 1.71, "gap_is_direct": false, "least_direct_gap_eV": 1.73, "density_g_per_cm3": 2.75, "volume_Å3_per_atom": 16.71, "magnetic_order": "antiferromagnetic", "kind_of_order_is_decided_in_this_method": true, "net_moment_μB_per_formula_unit": 0.0, "dimensions_of_bonding": 3, "is_polar": false, "nearest_neighbours_Å": {"Si–O": 1.59, "Cu–O": 1.96, "K–O": 2.65}, "neighbours": {"K1": "7 O at 2.68 to 3.09 Å [1 more O at 3.45 Å]", "K2": "6 O at 2.65 to 3.02 Å", "Cu": "4 O at 1.96 Å [CuO₄ square, angles 80 to 100°]", "Si": "4 O (1 at 1.59, 1 at 1.64 and 2 at 1.65 Å) [SiO₄ tetrahedron, angles 100 to 116°]", "O1": "2 Si at 1.65 Å (180° apart) and 4 K at 3.02 Å", "O2": "1 Si at 1.64 Å, 1 Cu at 1.96 Å (Si–O–Cu 90°) and 3 K (1 at 2.71, 1 at 2.83 and 1 at 3.09 Å)", "O3": "1 Si at 1.59 Å and 4 K at 2.65 to 2.87 Å", "O4": "1 Si at 1.65 Å, 1 Cu at 1.96 Å (Si–O–Cu 89°) and 4 K at 2.67 to 2.90 Å"}, "shortest_distances_of_other_pairs_Å": {"Cu–Si": 2.55, "K–Si": 3.25, "Si–Si": 3.31, "K–Cu": 3.5, "K–K": 3.51}, "lowest_mixture_of_other_formulas": [{"formula": "K2SiO3", "space_group": "Cmce", "share_of_atoms": 0.857, "formation_energy_eV_per_atom": -2.538, "structure_is_by_analogy": true}, {"formula": "CuO", "space_group": "C2/c", "share_of_atoms": 0.143, "formation_energy_eV_per_atom": -0.771, "structure_is_from": "the Materials Project"}], "energy_above_that_mixture_meV_per_atom": 13}, "structure": {"cell": {"a": 6.049, "b": 6.796, "c": 6.867, "alpha": 113.89, "beta": 99.69, "gamma": 106.63}, "sites": [["K", "2i", 0.1864, 0.4298, 0.7847], ["K", "2i", 0.4307, 0.9532, 0.7199], ["Cu", "1a", 0, 0, 0], ["Si", "2i", 0.2787, 0.4263, 0.2745], ["O", "1h", 0.5, 0.5, 0.5], ["O", "2i", 0.0179, 0.2638, 0.2736], ["O", "2i", 0.2867, 0.6576, 0.2628], ["O", "2i", 0.3174, 0.2325, 0.0569]], "relaxed_in": "r²SCAN", "before_relaxation": {"source": "a calculated one from the Open Quantum Materials Database", "space_group": "P-1", "cell": {"a": 6.016, "b": 6.791, "c": 6.858, "alpha": 114, "beta": 99.32, "gamma": 106.67}, "sites": [["K", "2i", 0.1835, 0.4237, 0.7828], ["K", "2i", 0.4335, 0.9528, 0.7212], ["Cu", "1a", 0, 0, 0], ["Si", "2i", 0.2783, 0.4284, 0.2744], ["O", "1h", 0.5, 0.5, 0.5], ["O", "2i", 0.0137, 0.2673, 0.2751], ["O", "2i", 0.2887, 0.6627, 0.2633], ["O", "2i", 0.3195, 0.2343, 0.0546]]}}, "notes_on_the_results": {"notes": ["Through its 4 O, Cu shares edges with 2 Si. Through its 4 O, Si shares an edge with 1 Cu, and a corner with 1 Si (Si–O–Si 180°). That count leaves out K.", "The K₂SiO₃ in the mixture lies 5 meV per atom below a measured form, which is in space group P2_1/c (COD 1530995).", "Without a U, the gap in r²SCAN of a compound with moments on an open d shell can be several times too narrow."]}, "run_times": {"relaxation_and_ground_state": ["The learned potential PET-MAD, first guess at the structure, which DFT may not use (14 atoms): 8 s on 4 vCPUs (AMD EPYC).", "r²SCAN single point, 2 runs (14 atoms): 11 s (48 k-points, light settings) and 20 s (45 k-points, spin-polarised) on 4 vCPUs (Intel Xeon).", "r²SCAN single point, 13 runs (spin-polarised): from 4 s (14 atoms, 48 k-points, light settings) to 38 s (28 atoms, 90 k-points) on 16 vCPUs, summing to 3.0 min.", "r²SCAN relaxation (14 atoms, 45 k-points, spin-polarised, 6 steps): 13 s on 16 vCPUs (AMD EPYC).", "r²SCAN single point with band energies, 2 runs (28 atoms, 90 k-points, spin-polarised): 62 s (bands at 76 k-points) and 65 s (bands at 87 k-points) on 16 vCPUs.", "Together these used 88 vCPU-minutes."]}}